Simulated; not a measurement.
{"formula": "Zn2Si2SbAs3", "space_group": "C2", "property": "Seebeck coefficient against doping and temperature", "of": {"carriers": "electrons"}, "method": {"name": "Boltzmann equation at a constant relaxation time, on r²SCAN's bands with spin–orbit coupling", "program": "The DFT code and BoltzTraP2 26.3.1", "known_error": "In our tests on 18 doped crystals with gaps under 1 eV in r²SCAN, it missed 76 measured coefficients by 24 μV/K in the median, and nine in ten by under 100."}, "notes": ["BoltzTraP2 interpolated the bands from 500 k-points that symmetry leaves distinct, and misses further points near the edges by about 2 meV.", "Each mass is that of one parabolic band with as many electrons and the same conductivity or Seebeck coefficient.", "The values without an axis are for grains of all orientations side by side. In so low a symmetry the axes are the conductivity's principal ones, which are found anew at each doping and temperature.", "While one sign of carrier conducts, the coefficient depends on how the relaxation time changes with energy, and not on its length. The second set of values has scattering in proportion to the density of states, which in doped crystals missed measurements by more, nearly always falling short, and sometimes had the wrong sign.", "Doping only moves the Fermi level in the static crystal's bands, which is crude at 10²¹ per cm³. Phonon drag and polarons are left out, and whether the crystal can be so doped or so heated isn't calculated."], "caution": "The crystal's structure or ground state is in some doubt; see the notes after the results.", "values": {"net_doping_per_cm3": [1e+18, 1e+19, 1e+20, 1e+21], "seebeck_coefficient_microvolt_per_K": {"300 K": [-264, -128, -83, -45], "600 K": [-440, -270, -166, -86], "900 K": [-568, -388, -236, -120]}, "seebeck_coefficient_with_scattering_by_density_of_states_microvolt_per_K": {"300 K": [-187, -37, -5, -8], "600 K": [-296, -117, -22, -19], "900 K": [-386, -199, -60, -26]}, "seebeck_coefficient_by_axis_microvolt_per_K": {"best conducting": {"300 K": [-267, -129, -82, -45], "600 K": [-439, -268, -162, -86], "900 K": [-567, -385, -232, -120]}, "second": {"300 K": [-266, -130, -81, -45], "600 K": [-441, -270, -161, -87], "900 K": [-565, -383, -232, -122]}, "third": {"300 K": [-256, -122, -87, -44], "600 K": [-439, -272, -178, -86], "900 K": [-574, -396, -246, -118]}}, "conductivity_over_relaxation_time_1e18_per_ohm_m_s": {"300 K": [0.16, 1.3, 9.7, 71], "600 K": [0.12, 1.1, 9.1, 69], "900 K": [0.096, 0.93, 8.3, 66]}, "conductivity_over_relaxation_time_by_axis_1e18_per_ohm_m_s": {"best conducting": {"300 K": [0.17, 1.5, 11, 74], "600 K": [0.13, 1.2, 10, 73], "900 K": [0.11, 1.0, 9.1, 70]}, "second": {"300 K": [0.17, 1.5, 11, 72], "600 K": [0.13, 1.2, 9.9, 72], "900 K": [0.11, 1.0, 8.9, 69]}, "third": {"300 K": [0.13, 1.0, 7.3, 66], "600 K": [0.095, 0.88, 7.2, 63], "900 K": [0.078, 0.76, 6.9, 58]}}, "undoped_seebeck_coefficient_microvolt_per_K": {"600 K": -251, "900 K": -166}, "undoped_seebeck_coefficient_with_scattering_by_density_of_states_microvolt_per_K": {"600 K": -627, "900 K": -390}, "undoped_seebeck_coefficient_by_axis_microvolt_per_K": {"best conducting": {"600 K": -310, "900 K": -205}, "second": {"600 K": -322, "900 K": -215}, "third": {"600 K": -104, "900 K": -66}}, "undoped_conductivity_over_relaxation_time_1e18_per_ohm_m_s": {"600 K": 0.00027, "900 K": 0.014}, "undoped_conductivity_over_relaxation_time_by_axis_1e18_per_ohm_m_s": {"best conducting": {"600 K": 0.00028, "900 K": 0.014}, "second": {"600 K": 0.00028, "900 K": 0.014}, "third": {"600 K": 0.00025, "900 K": 0.012}}, "undoped_carriers_of_each_sign_per_cm3": {"600 K": 1400000000000000.0, "900 K": 8.8e+16}, "fermi_level_above_the_conduction_band_bottom_eV": {"300 K": [-0.01, 0.09, 0.24, 0.47], "600 K": [-0.1, 0.03, 0.2, 0.45], "900 K": [-0.24, -0.06, 0.15, 0.42]}, "conductivity_mass_in_electron_masses": {"300 K": [0.18, 0.21, 0.29, 0.4], "600 K": [0.23, 0.25, 0.31, 0.41], "900 K": [0.3, 0.3, 0.34, 0.43]}, "seebeck_mass_in_electron_masses": {"300 K": [0.16, 0.23, 0.63, 1.5], "600 K": [0.33, 0.4, 0.76, 1.5], "900 K": [0.63, 0.68, 0.94, 1.5]}, "highest_power_factor_over_relaxation_time_1e10_W_per_m_K2_s": {"300 K": 14, "600 K": 52, "900 K": 95}, "doping_at_that_power_factor_per_cm3": {"300 K": 1e+21, "600 K": 1e+21, "900 K": 1e+21}, "seebeck_coefficient_at_that_power_factor_microvolt_per_K": {"300 K": -45, "600 K": -86, "900 K": -120}, "with_a_coefficient_of_at_least_100_microvolt_per_K": {"highest_power_factor_over_relaxation_time_1e10_W_per_m_K2_s": {"300 K": 4.4, "600 K": 48}, "doping_at_that_power_factor_per_cm3": {"300 K": 4e+19, "600 K": 7e+20}, "seebeck_coefficient_at_that_power_factor_microvolt_per_K": {"300 K": -100, "600 K": -100}}, "gap_of_these_bands_eV": 0.94}, "structure": {"cell": {"a": 12.498, "b": 5.71, "c": 5.738, "beta": 116.67}, "sites": [["Zn", "4c", 0.1306, 0, 0.8673], ["Si", "4c", 0.1291, 0.5255, 0.3906], ["Sb", "2a", 0, 0.2702, 0], ["As", "2b", 0, 0.755, 0.5], ["As", "4c", 0.2499, 0.2658, 0.7359]], "relaxed_in": "r²SCAN", "starting_structure": "a calculated one, made by putting other elements into a structure from the Materials Project or the Crystallography Open Database and relaxing it with the learned potential PET-OMat"}, "ground_state": {"method": "r²SCAN", "program": "dft", "energy_above_hull_meV_per_atom": 32, "magnetic_order": "none"}, "notes_on_the_results": {"notes": ["The bands have a gap of 0.94 eV, against a gap of 1.03 eV without spin–orbit coupling.", "Within 0.3 eV of their bottom, the conduction bands have minima at Γ (one valley), at the zone-boundary point k = (0.5, 0.5, −0.5) (2 valleys, 0.13 eV higher), at a point near k = (1, 0.14, 0) (2 valleys, 0.27 eV higher), at a point near k = (0.83, 0, 0.15) (2 valleys, in one spin–orbit branch, 0.28 eV higher) and further off at other points. Here k is in the reciprocal axes of the conventional cell. Valleys with a barrier of under 15 meV between them count as one. Where the coupling parts the spins, a valley that is named for a point may lie beside it.", "The undoped values hang on the gap, and the coefficient above all on the assumption that electrons and holes have the same relaxation time. At 600 and 900 K they hold only for a perfect crystal, since a real one's defects can outnumber so few carriers. At 300 K the gap is too wide for the sums to give them.", "The highest power factor is sought among the dopings of 10¹⁷ to 10²¹ per cm³ that give the coefficient the carriers' own sign, and leave the Fermi level within 0.5 eV of the gap. At 300, 600 and 900 K it is still rising at one of those limits. At 300 and 600 K its coefficient is under 100 μV/K in size, so the carriers' own conduction of heat would leave a poor thermoelectric.", "The remaining notes are on the crystal's structure and ground state.", "Without spin–orbit coupling, a narrow gap in r²SCAN of a compound of Sb, Te, Hg or Tl can be too wide as well as too narrow."]}, "run_times": {"this_property": ["r²SCAN+SOC single point with band energies, 4 runs (8 atoms, 48 k-points): from 13 s (bands at 18 k-points) to 71 s (bands at 224 k-points) on 16 vCPUs (AMD EPYC), summing to 2.9 min.", "BoltzTraP2, band interpolation and Boltzmann transport (8 atoms, 16 bands, 500 irreducible k-points): 28 s on 4 vCPUs (Intel Xeon).", "BoltzTraP2, band interpolation and search for valleys (8 atoms, 16 bands, 500 irreducible k-points): 30 s on 4 vCPUs (Intel Xeon).", "Together these used 50 vCPU-minutes."]}}